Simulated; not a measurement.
{"formula": "Mg8RuCu2", "space_group": "Immm", "property": "plasma frequency and Fermi velocity", "method": {"name": "r²SCAN", "program": "The DFT code and BoltzTraP2 26.3.1", "known_error": "In our tests on 28 metals, its plasma frequencies missed the measured ones by 13% in the median and were mostly too high, most of all in the magnets Fe and FeSn, at 1.7 and 2.6 times the measured."}, "notes": ["BoltzTraP2 interpolated the bands from 2240 irreducible k-points. The sums over the Fermi surface are at 300 K, without spin–orbit coupling. The plasma frequency is Drude's, unscreened. All electrons are taken to have one mean free path λ, which isn't calculated. Correlations that make electrons heavier are left out."], "caution": "The crystal's structure or ground state is in some doubt; see the notes after the results.", "structure": {"cell": {"a": 4.408, "b": 7.427, "c": 12.12}, "sites": [["Mg", "4g", 0, 0.3065, 0], ["Mg", "4i", 0, 0, 0.1393], ["Mg", "8l", 0, 0.2196, 0.3463], ["Ru", "2b", 0, 0.5, 0.5], ["Cu", "4j", 0.5, 0, 0.2983]], "relaxed_in": "r²SCAN", "starting_structure": "a calculated one from the Alexandria database"}, "values": {"plasma_frequency_eV": 4.41, "rms_fermi_velocity_1e5_m_per_s": 6.33, "resistivity_times_mean_free_path_1e-16_ohm_m2": 16.8, "lowest_plasma_frequency_eV": 2.98, "highest_plasma_frequency_eV": 5.26, "resistivity_times_mean_free_path_along_best_axis_1e-16_ohm_m2": 11.7, "resistivity_times_mean_free_path_along_worst_axis_1e-16_ohm_m2": 32.6}, "ground_state": {"method": "r²SCAN", "program": "dft", "energy_above_hull_meV_per_atom": 71, "magnetic_order": "none"}, "notes_on_the_results": {"notes": ["The plasma frequency is 5.26 eV along a, 4.65 along b and 2.98 along c, with a root mean square of 4.41. On their own k-mesh, these sums have 0.33 states per eV and atom at the Fermi level.", "The resistivity times λ is 11.7 × 10⁻¹⁶ Ω m² along a, 15.9 along b and 32.6 along c, with a harmonic mean of 16.8.", "The remaining notes are on the crystal's structure and ground state.", "The crystal's relaxation moved far from the starting structure.", "The crystal's relaxation began in space group C2/m with 11 atoms in the primitive cell, and ended within 0.03 Å of the higher symmetry of space group Immm."]}, "run_times": {"this_property": ["r²SCAN single point with band energies, 8 runs (11 atoms, 240 k-points): from 14 s (bands at 299 k-points) to 53 s (bands at 1,120 k-points) on 16 vCPUs (Intel Xeon), summing to 3.9 min.", "BoltzTraP2, band interpolation and Boltzmann transport, 4 runs (11 atoms, 6 bands): from 4 s (112 irreducible k-points) to 16 s (2,240 irreducible k-points) on 4 vCPUs (AMD EPYC), summing to 29 s.", "Together these used 65 vCPU-minutes."]}}